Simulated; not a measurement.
{"formula": "Sc2CoGa", "space_group": "Fm-3m", "property": "Bader charges", "method": {"name": "r²SCAN, with Bader's analysis of the density", "program": "our DFT code", "known_error": "In our tests on over 100 crystals, our DFT code's and VASP's mean charges of an element differed by 0.01 e in the median, and by about 0.3 e at most, in perchlorates, where our DFT code's match a calculation with all the electrons."}, "notes": ["A Bader charge is not an oxidation state: in a salt it's usually smaller, and in an alloy it also counts how the atoms share the space.", "Our own script averages the atoms' charges, and gives any maximum of the density on a bond between two like atoms of a non-metal or metalloid to those atoms.", "Electrons between the atoms, as in an electride, count as an atom's unless the density has a maximum there.", "The remaining notes are on the crystal's structure and ground state.", "r²SCAN puts the magnetic metals Cr, Fe and Co too low in energy beside many of their compounds, so one that has been made can seem unstable, most of all where that element is among its competing phases.", "r²SCAN can give a metal moments that are too large, or that the real one lacks, and can choose the wrong order."], "values": {"mean_charges_e": {"Sc": 1.45, "Co": -1.3, "Ga": -1.6}, "mean_basin_volumes_Å3": {"Sc": 11.5, "Co": 21.9, "Ga": 24.8}}, "structure": {"cell": {"a": 6.533}, "sites": [["Sc", "8c", 0.25, 0.25, 0.25], ["Co", "4a", 0, 0, 0], ["Ga", "4b", 0.5, 0.5, 0.5]], "relaxed_in": "r²SCAN", "starting_structure": "a calculated one from the Alexandria database"}, "ground_state": {"method": "r²SCAN", "program": "our DFT code", "energy_above_hull_meV_per_atom": 20, "magnetic_order": "antiferromagnetic"}, "notes_on_the_results": {"notes": ["The remaining notes are on the crystal's structure and ground state.", "The crystal lies 20 meV per atom above another structure of this formula, one from Alexandria in space group P4/mmm."]}, "run_times": {"this_property": ["Our DFT code, r²SCAN single point with Bader charges (8 atoms, 1,728 k-points, spin-polarised): 31 s on 16 vCPUs (Intel Xeon)."]}}